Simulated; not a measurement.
{"formula": "Pb2PoI2", "space_group": "R-3m", "property": "Bader charges", "method": {"name": "r²SCAN+rVV10, with Bader's analysis of the density", "program": "our DFT code", "known_error": "In our tests on over 100 crystals, our DFT code's and VASP's mean charges of an element differed by 0.01 e in the median, and by about 0.3 e at most, in perchlorates, where our DFT code's match a calculation with all the electrons."}, "notes": ["A Bader charge is not an oxidation state: in a salt it's usually smaller, and in an alloy it also counts how the atoms share the space.", "Our own script averages the atoms' charges, and gives any maximum of the density on a bond between two like atoms of a non-metal or metalloid to those atoms.", "The values leave out spin–orbit coupling.", "The remaining notes are on the crystal's structure and ground state.", "Nearly all the compounds of Po from which the hull is built are copies of like elements' compounds, so a missing competing phase is likelier than usual.", "The ground state's two gaps alone don't show whether spin–orbit coupling has inverted the bands.", "Without spin–orbit coupling, the gap in r²SCAN+rVV10 of a compound of Pb, Bi or Po can be far wider than the real one, as it is in PbTe and Bi₂Te₃.", "With spin–orbit coupling a gap in r²SCAN+rVV10 is usually too narrow, unless the bands are inverted, so it needn't be nearer the real one than the gap without."], "structure": {"cell": {"a": 4.622, "c": 32.485}, "sites": [["Pb", "6c", 0, 0, 0.3934], ["Po", "3a", 0, 0, 0], ["I", "6c", 0, 0, 0.2164]], "relaxed_in": "r²SCAN+rVV10", "starting_structure": "a guess, made by putting other elements into another crystal's structure, with its cell estimated from like compounds, by learned potentials and a fit to DFT's volumes"}, "values": {"mean_charges_e": {"Pb": 0.84, "Po": -0.7, "I": -0.48}, "mean_basin_volumes_Å3": {"Pb": 28.0, "Po": 43.8, "I": 49.8}}, "ground_state": {"method": "r²SCAN+rVV10", "program": "our DFT code", "energy_above_hull_meV_per_atom": 17, "magnetic_order": "none"}, "run_times": {"this_property": ["Our DFT code, r²SCAN+rVV10 single point with Bader charges (5 atoms, 242 k-points): 23 s on 4 vCPUs (Intel Xeon)."]}}